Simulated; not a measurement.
{"material": "CaHfO₃/LaGa₀.₅In₀.₅O₃ on K₀.₅Ag₀.₅TaO₃(001)", "family": "junctions of perovskite oxides", "design": {"substrate": "K0.5Ag0.5TaO3", "face": "001", "first": "CaHfO3", "second": "LaGa0.5In0.5O3"}, "junction": "CaHfO₃/LaGa₀.₅In₀.₅O₃ on K₀.₅Ag₀.₅TaO₃(001)", "structure": "perovskite", "substrate": "K₀.₅Ag₀.₅TaO₃", "face": "(001)", "method": {"program": "dft", "version": "0.2.0 for most permittivities and relaxations of superlattices", "settings": "PAW at 520 eV. Each layer is relaxed in r²SCAN as a strained bulk crystal. Its band edges are those of a dielectric-dependent hybrid, which is PBE0 with its share of exact exchange set once to the inverse of the layer's electronic permittivity in r²SCAN. r²SCAN adds the shifts from a finer k-mesh and from spin–orbit coupling. The potentials at the atoms of an r²SCAN superlattice line up the two layers, whose middles are held while the interfaces relax, and the barriers are the mean of its two interfaces'."}, "check_against_measurements": {"summary": "The barrier for holes was compared with five measured junctions (Schafranek et al., 2011; Treske et al., 2015; Baniecki et al., 2017; Kim et al., 2019; Hoffmann et al., 2026), which are too few for a verdict. Two of the five are photoemission values that their authors think 0.3 and 0.4 eV too small, and two more junctions were left out since laboratories disagree. Its mean error was 0.58 eV in a value, more than the measured values' mean size of 0.34 eV, and 0.43 eV in a change between two junctions, which beats predicting no change (0.73 eV) only through one of the five. Two barriers calculated as 1.1 eV were measured as 0.16 and 0.30 eV, and one calculated as −0.54 eV as 0.15 eV. HSE06, which hadn't been chosen beforehand, did better on the same five, with 0.37 eV in a value and 0.16 eV in a change. The barrier for electrons did worse than predicting no change, with a mean error of 1.2 eV on six junctions, whose values were derived from valence offsets and gaps, or from tunnelling fits that their authors call underestimates (Kim et al., 2017 and 2019; Cho et al., 2021). Alloys and the gaps are unchecked.", "properties": {"barrier for holes": {"bar": "missed, with too few cases, an error in a change of 0.43 eV, against a bar of 0.35 and 0.73 for predicting no change, and an error in a value of 0.58 eV, against a bar of 0.17", "least_change_taken_as_resolved": "0.75 eV"}}, "failed": {"barrier for electrons": "an error in a change of 0.83 eV, against a bar of 0.13 and 0.27 for predicting no change"}}, "warnings": "An alloy is one small ordered cell, the interfaces are undoped, and the atoms don't vibrate. Whether a layer could be grown, or would relax its strain, separate or take another structure, is untested. Each bulk layer keeps a centre of inversion, so a ferroelectric is calculated unpolarised. The superlattice's free planes can polarise. In five junctions with a titanate, barring their moves in the plane changed the r²SCAN line-up by up to 0.05 eV. Relaxed in the DFT code's r²SCAN, eleven alloys' lattice constants lay from 0.1% below to 0.8% above the interpolated ones, so an alloy's strains can be out by that much. Two B cations in equal amounts are in rock-salt order, whose gap may be far from a random alloy's. The layers share an AO plane at one interface and a BO₂ plane at the other, and the barriers are the mean of the two. Those planes leave no charge even where the cations' valences differ, so any electron gas is left out.", "definitions": "The barrier for electrons is the second layer's conduction edge less the first's, and that for holes is the first's valence edge less the second's. Of the four methods, the last is the result, and the only one that the check against measurements speaks of. The substrate only sets the lattice in the plane. Strain is positive under tension, against a lattice that in an alloy is interpolated linearly between calculated ones.", "barriers_from_the_first_layer_into_the_second_eV": {"r²SCAN": {"electrons": -0.652, "holes": -0.207}, "HSE06": {"electrons": -0.826, "holes": -0.26}, "dielectric-dependent hybrid": {"electrons": -0.94, "holes": -0.396}, "that hybrid with spin–orbit coupling": {"electrons": -0.91, "holes": -0.371}}, "calculated_alignment": "straddling (type I)", "layers": [{"material": "CaHfO₃", "is_an_ordered_model_of_an_alloy": false, "strains_along_the_cell_vectors_in_the_plane_percent": [-0.76, -0.76], "principal_strains_in_the_plane_percent": [-0.76, -0.76], "strain_along_the_growth_percent": 0.41, "mean_bonds_A": {"Hf–O": 2.076}, "mean_B_O_B_angles_degrees": {"in the plane": 146.3, "across the plane": 146.4}, "electronic_permittivity_r2scan": 4.09, "share_of_exact_exchange": 0.244, "orbitals_of_the_edges_r2scan": {"valence": {"O 2p": 0.981, "Hf 5p": 0.007, "Hf 4f": 0.009}, "conduction": {"O 2p": 0.036, "Hf 5d": 0.964}}, "gap_eV": {"r²SCAN": 4.945, "HSE06": 6.073, "dielectric-dependent hybrid": 6.768, "that hybrid with spin–orbit coupling": 6.713}, "structure_before_relaxing_A": {"symbols": ["O", "O", "O", "O", "O", "O", "O", "O", "O", "O", "O", "O", "Hf", "Hf", "Hf", "Hf", "Ca", "Ca", "Ca", "Ca"], "cell": [[5.598, 0.0, 0.0], [0.0, 5.598, 0.0], [0.0, 0.0, 8.013708]], "positions": [[1.25955, 1.53945, -0.200357], [4.05855, 1.25955, 0.200357], [1.53945, 4.33845, -0.200357], [4.33845, 4.05855, 0.200357], [0.27988, 0.0, 2.003427], [2.51912, 2.799, 2.003427], [1.25955, 1.53945, 4.207211], [4.05855, 1.25955, 3.806497], [1.53945, 4.33845, 4.207211], [4.33845, 4.05855, 3.806497], [-0.27988, 0.0, 6.010281], [3.07888, 2.799, 6.010281], [0.0, 0.0, 0.0], [2.799, 2.799, 0.0], [0.0, 0.0, 4.006854], [2.799, 2.799, 4.006854], [2.799, 0.0, 2.003427], [0.0, 2.799, 2.003427], [2.799, 0.0, 6.010281], [0.0, 2.799, 6.010281]]}, "structure_after_relaxing_A": {"symbols": ["O", "O", "O", "O", "O", "O", "O", "O", "O", "O", "O", "O", "Hf", "Hf", "Hf", "Hf", "Ca", "Ca", "Ca", "Ca"], "cell": [[5.598, 0.0, 0.0], [0.0, 5.598, 0.0], [0.0, 0.0, 8.009954]], "positions": [[1.107847, 1.688804, 7.574358], [3.906847, 1.110196, 0.435596], [1.691153, 4.487804, 7.574358], [4.490153, 3.909196, 0.435596], [0.569517, 0.205202, 2.002489], [2.229483, 3.004202, 2.002489], [1.107847, 1.688804, 4.440574], [3.906847, 1.110196, 3.569381], [1.691153, 4.487804, 4.440574], [4.490153, 3.909196, 3.569381], [5.028483, -0.205202, 6.007466], [3.368517, 2.593798, 6.007466], [-0.0, 0.0, -0.0], [2.799, 2.799, -0.0], [0.0, 0.0, 4.004977], [2.799, 2.799, 4.004977], [2.856272, -0.25452, 2.002489], [-0.057272, 2.54448, 2.002489], [2.741728, 0.25452, 6.007466], [0.057272, 3.05352, 6.007466]]}}, {"material": "LaGa₀.₅In₀.₅O₃", "is_an_ordered_model_of_an_alloy": true, "strains_along_the_cell_vectors_in_the_plane_percent": [-1.34, -1.34], "principal_strains_in_the_plane_percent": [-1.34, -1.34], "strain_along_the_growth_percent": 1.62, "mean_bonds_A": {"In–O": 2.144, "Ga–O": 1.988}, "mean_B_O_B_angles_degrees": {"in the plane": 150.2, "across the plane": 151.5}, "electronic_permittivity_r2scan": 4.54, "share_of_exact_exchange": 0.22, "orbitals_of_the_edges_r2scan": {"valence": {"O 2p": 0.94, "In 4d": 0.03, "Ga 3d": 0.018, "La 4f": 0.009}, "conduction": {"O 2s": 0.259, "O 2p": 0.144, "In 5s": 0.239, "Ga 4s": 0.153, "La 5s": 0.021, "La 6s": 0.162, "La 4f": 0.016}}, "gap_eV": {"r²SCAN": 4.086, "HSE06": 4.988, "dielectric-dependent hybrid": 5.431, "that hybrid with spin–orbit coupling": 5.432}, "structure_before_relaxing_A": {"symbols": ["O", "O", "O", "O", "O", "O", "O", "O", "O", "O", "O", "O", "In", "Ga", "Ga", "In", "La", "La", "La", "La"], "cell": [[5.598, 0.0, 0.0], [0.0, 5.598, 0.0], [0.0, 0.0, 8.089185]], "positions": [[1.25955, 1.53945, -0.202236], [4.05855, 1.25955, 0.202236], [1.53945, 4.33845, -0.202236], [4.33845, 4.05855, 0.202236], [0.279891, 0.0, 2.022296], [2.519109, 2.799, 2.022296], [1.25955, 1.53945, 4.246829], [4.05855, 1.25955, 3.842357], [1.53945, 4.33845, 4.246829], [4.33845, 4.05855, 3.842357], [-0.279891, 0.0, 6.066889], [3.078891, 2.799, 6.066889], [0.0, 0.0, 0.0], [2.799, 2.799, 0.0], [0.0, 0.0, 4.044593], [2.799, 2.799, 4.044593], [2.799, 0.0, 2.022296], [0.0, 2.799, 2.022296], [2.799, 0.0, 6.066889], [0.0, 2.799, 6.066889]]}, "structure_after_relaxing_A": {"symbols": ["O", "O", "O", "O", "O", "O", "O", "O", "O", "O", "O", "O", "In", "Ga", "Ga", "In", "La", "La", "La", "La"], "cell": [[5.598, 0.0, 0.0], [0.0, 5.598, 0.0], [-0.088334, 0.0, 8.153959]], "positions": [[1.142531, 1.689298, 7.754868], [3.890393, 1.210652, 0.40478], [1.619273, 4.387348, 7.74918], [4.367135, 3.908702, 0.399091], [0.478677, 0.125727, 2.116192], [2.276156, 2.924727, 1.960787], [1.047227, 1.588348, 4.481759], [3.985698, 1.109702, 3.677888], [1.523968, 4.488298, 4.476071], [4.46244, 4.009652, 3.6722], [5.030989, -0.125727, 6.037767], [3.23351, 2.673273, 6.193172], [0.0, -0.0, -0.0], [2.799, 2.799, -0.0], [-0.044167, -0.0, 4.07698], [2.754833, 2.799, 4.07698], [2.836043, -0.213161, 2.027059], [-0.08121, 2.585839, 2.04992], [2.673623, 0.213161, 6.1269], [-0.007124, 3.012161, 6.104039]]}}], "superlattice": {"thicknesses_A": {"CaHfO₃": 22.0, "LaGa₀.₅In₀.₅O₃": 26.5}, "atoms_held": [1, 3, 6, 8, 11, 14, 17, 20, 23, 26, 29, 31, 34, 36, 39, 42, 45, 48, 51, 53, 56, 59, 63, 66, 70, 73, 76, 79, 82, 85, 89, 92, 95, 98, 102, 105, 108, 111, 115, 118], "structure_before_relaxing_A": {"symbols": ["O", "O", "O", "O", "O", "O", "O", "O", "O", "O", "O", "O", "O", "O", "O", "O", "O", "O", "O", "O", "O", "O", "O", "O", "O", "O", "O", "O", "O", "O", "O", "O", "O", "Hf", "Hf", "Hf", "Hf", "Hf", "Hf", "Hf", "Hf", "Hf", "Hf", "Hf", "Ca", "Ca", "Ca", "Ca", "Ca", "Ca", "Ca", "Ca", "Ca", "Ca", "Ca", "O", "O", "O", "O", "O", "O", "O", "O", "O", "O", "O", "O", "O", "O", "O", "O", "O", "O", "O", "O", "O", "O", "O", "O", "O", "O", "O", "O", "O", "O", "O", "O", "O", "O", "O", "O", "O", "O", "O", "In", "In", "In", "Ga", "Ga", "Ga", "Ga", "Ga", "Ga", "Ga", "In", "In", "In", "La", "La", "La", "La", "La", "La", "La", "La", "La", "La", "La", "La", "La"], "cell": [[5.598, 0.0, 0.0], [0.0, 5.598, 0.0], [-0.287086, 0.0, 48.52774]], "positions": [[0.820762, 1.688804, 48.092144], [1.107847, 1.688804, 7.574358], [1.107847, 1.688804, 15.584312], [3.906847, 1.110196, 8.44555], [3.906847, 1.110196, 16.455504], [1.404067, 4.487804, 48.092144], [1.691153, 4.487804, 7.574358], [1.691153, 4.487804, 15.584312], [4.490153, 3.909196, 8.44555], [4.490153, 3.909196, 16.455504], [0.569517, 0.205202, 2.002489], [0.569517, 0.205202, 10.012443], [0.569517, 0.205202, 18.022397], [2.229483, 3.004202, 2.002489], [2.229483, 3.004202, 10.012443], [2.229483, 3.004202, 18.022397], [1.107847, 1.688804, 4.440574], [1.107847, 1.688804, 12.450528], [1.107847, 1.688804, 20.460482], [3.906847, 1.110196, 3.569381], [3.906847, 1.110196, 11.579335], [3.906847, 1.110196, 19.589289], [1.691153, 4.487804, 4.440574], [1.691153, 4.487804, 12.450528], [1.691153, 4.487804, 20.460482], [4.490153, 3.909196, 3.569381], [4.490153, 3.909196, 11.579335], [4.490153, 3.909196, 19.589289], [5.028483, 5.392798, 6.007466], [5.028483, 5.392798, 14.01742], [3.368517, 2.593798, 6.007466], [3.368517, 2.593798, 14.01742], [3.368517, 2.593798, 22.027374], [-0.0, -0.0, -0.0], [-0.0, -0.0, 8.009954], [-0.0, -0.0, 16.019908], [2.799, 2.799, 8.009954], [2.799, 2.799, 16.019908], [-0.0, -0.0, 4.004977], [-0.0, -0.0, 12.014931], [-0.0, -0.0, 20.024885], [2.799, 2.799, 4.004977], [2.799, 2.799, 12.014931], [2.799, 2.799, 20.024885], [2.856272, 5.34348, 2.002489], [2.856272, 5.34348, 10.012443], [2.856272, 5.34348, 18.022397], [5.540728, 2.54448, 2.002489], [-0.057272, 2.54448, 10.012443], [-0.057272, 2.54448, 18.022397], [2.741728, 0.25452, 6.007466], [2.741728, 0.25452, 14.01742], [0.057272, 3.05352, 6.007466], [0.057272, 3.05352, 14.01742], [0.057272, 3.05352, 22.027374], [1.208781, 1.689298, 23.666772], [1.120447, 1.689298, 31.820731], [1.032113, 1.689298, 39.97469], [3.868309, 1.210652, 24.470643], [3.779975, 1.210652, 32.624602], [3.691641, 1.210652, 40.778561], [3.890393, 1.210652, 0.40478], [1.685523, 4.387348, 23.661084], [1.597189, 4.387348, 31.815043], [1.508855, 4.387348, 39.969002], [4.345051, 3.908702, 24.464954], [4.256717, 3.908702, 32.618913], [4.168383, 3.908702, 40.772872], [4.367135, 3.908702, 0.399091], [0.456593, 0.125727, 26.182055], [0.368259, 0.125727, 34.336014], [0.279925, 0.125727, 42.489973], [2.254072, 2.924727, 26.02665], [2.165738, 2.924727, 34.180609], [2.077404, 2.924727, 42.334568], [1.025143, 1.588348, 28.547622], [0.936809, 1.588348, 36.701581], [0.848475, 1.588348, 44.85554], [3.963614, 1.109702, 27.743751], [3.87528, 1.109702, 35.89771], [3.786946, 1.109702, 44.051669], [1.501884, 4.488298, 28.541934], [1.41355, 4.488298, 36.695893], [1.325216, 4.488298, 44.849852], [4.440356, 4.009652, 27.738063], [4.352022, 4.009652, 35.892022], [4.263688, 4.009652, 44.045981], [5.097239, 5.472273, 21.949671], [5.008905, 5.472273, 30.10363], [4.920571, 5.472273, 38.257589], [4.832237, 5.472273, 46.411548], [3.211426, 2.673273, 30.259035], [3.123092, 2.673273, 38.412994], [3.034758, 2.673273, 46.566953], [-0.022084, -0.0, 24.065863], [-0.110418, -0.0, 32.219822], [-0.198752, -0.0, 40.373781], [2.776916, 2.799, 24.065863], [2.688582, 2.799, 32.219822], [2.600248, 2.799, 40.373781], [2.799, 2.799, -0.0], [-0.066251, -0.0, 28.142843], [-0.154585, -0.0, 36.296802], [-0.242919, -0.0, 44.450761], [2.732749, 2.799, 28.142843], [2.644415, 2.799, 36.296802], [2.556081, 2.799, 44.450761], [2.813959, 5.384839, 26.092922], [2.725625, 5.384839, 34.246881], [2.637291, 5.384839, 42.40084], [-0.103294, 2.585839, 26.115783], [-0.191628, 2.585839, 34.269742], [5.318038, 2.585839, 42.423701], [2.739873, 0.213161, 22.038804], [2.651539, 0.213161, 30.192763], [2.563205, 0.213161, 38.346722], [2.474871, 0.213161, 46.500681], [-0.029208, 3.012161, 30.169902], [-0.117542, 3.012161, 38.323861], [-0.205876, 3.012161, 46.47782]]}, "structure_after_relaxing_A": {"symbols": ["O", "O", "O", "O", "O", "O", "O", "O", "O", "O", "O", "O", "O", "O", "O", "O", "O", "O", "O", "O", "O", "O", "O", "O", "O", "O", "O", "O", "O", "O", "O", "O", "O", "Hf", "Hf", "Hf", "Hf", "Hf", "Hf", "Hf", "Hf", "Hf", "Hf", "Hf", "Ca", "Ca", "Ca", "Ca", "Ca", "Ca", "Ca", "Ca", "Ca", "Ca", "Ca", "O", "O", "O", "O", "O", "O", "O", "O", "O", "O", "O", "O", "O", "O", "O", "O", "O", "O", "O", "O", "O", "O", "O", "O", "O", "O", "O", "O", "O", "O", "O", "O", "O", "O", "O", "O", "O", "O", "O", "In", "In", "In", "Ga", "Ga", "Ga", "Ga", "Ga", "Ga", "Ga", "In", "In", "In", "La", "La", "La", "La", "La", "La", "La", "La", "La", "La", "La", "La", "La"], "cell": [[5.598, 0.0, 0.0], [0.0, 5.598, 0.0], [-0.287086, 0.0, 48.52774]], "positions": [[0.947082, 1.627617, 48.126464], [1.107847, 1.688804, 7.574358], [1.108189, 1.693896, 15.576021], [3.906847, 1.110196, 8.44555], [3.911851, 1.118154, 16.463036], [1.347077, 4.383051, 48.139075], [1.691153, 4.487804, 7.574358], [1.691896, 4.492216, 15.590258], [4.490153, 3.909196, 8.44555], [4.487508, 3.918833, 16.451013], [0.561201, 0.203977, 2.008756], [0.569517, 0.205202, 10.012443], [0.578204, 0.231317, 18.009823], [2.259763, 2.985953, 1.963521], [2.229483, 3.004202, 10.012443], [2.224954, 2.99542, 18.021457], [1.1066, 1.680338, 4.433061], [1.107847, 1.688804, 12.450528], [1.109959, 1.700851, 20.500016], [3.890673, 1.085336, 3.551049], [3.906847, 1.110196, 11.579335], [3.903942, 1.113775, 19.620752], [1.678961, 4.473034, 4.422071], [1.691153, 4.487804, 12.450528], [1.731339, 4.532279, 20.388287], [4.501016, 3.896808, 3.55564], [4.490153, 3.909196, 11.579335], [4.477389, 3.933154, 19.544255], [5.023932, 5.392333, 6.007317], [5.028483, 5.392798, 14.01742], [3.362766, 2.591752, 5.995579], [3.368517, 2.593798, 14.01742], [3.329023, 2.679294, 22.048061], [-0.003228, 0.001674, 0.070352], [0.0, 0.0, 8.009954], [-5e-05, 0.006263, 16.009923], [2.799, 2.799, 8.009954], [2.798696, 2.799818, 16.019704], [-0.012335, 0.002179, 4.016793], [0.0, 0.0, 12.014931], [0.006918, 0.00023, 19.992718], [2.796915, 2.791227, 3.964518], [2.799, 2.799, 12.014931], [2.806684, 2.809165, 20.03431], [2.855362, 5.328249, 1.935899], [2.856272, 5.34348, 10.012443], [2.859764, 5.337874, 18.023197], [5.543203, 2.585508, 1.954312], [-0.057272, 2.54448, 10.012443], [-0.054939, 2.5581, 18.004597], [2.73185, 0.254494, 5.987859], [2.741728, 0.25452, 14.01742], [0.056772, 3.047889, 5.994212], [0.057272, 3.05352, 14.01742], [0.050915, 3.015839, 22.202028], [1.212276, 1.675059, 23.674195], [1.120447, 1.689298, 31.820731], [1.02997, 1.694528, 39.98705], [3.855014, 1.18483, 24.445755], [3.779975, 1.210652, 32.624602], [3.689737, 1.215168, 40.798855], [3.9442, 1.189027, 0.348942], [1.69903, 4.37854, 23.715386], [1.597189, 4.387348, 31.815043], [1.511024, 4.391936, 39.980397], [4.340681, 3.89249, 24.482343], [4.256717, 3.908702, 32.618913], [4.16648, 3.912138, 40.793989], [4.409224, 3.950303, 0.355804], [0.451872, 0.11624, 26.193472], [0.368259, 0.125727, 34.336014], [0.273693, 0.128457, 42.507039], [2.261386, 2.903029, 26.041438], [2.165738, 2.924727, 34.180609], [2.077792, 2.931187, 42.361409], [1.029876, 1.579027, 28.556882], [0.936809, 1.588348, 36.701581], [0.841877, 1.589305, 44.871672], [3.965756, 1.096179, 27.754602], [3.87528, 1.109702, 35.89771], [3.781607, 1.105851, 44.098131], [1.510545, 4.48334, 28.542146], [1.41355, 4.488298, 36.695893], [1.315407, 4.494706, 44.881426], [4.450911, 3.994191, 27.747587], [4.352022, 4.009652, 35.892022], [4.265267, 4.013757, 44.095155], [5.098506, 5.377266, 21.985165], [5.011538, 5.465815, 30.107771], [4.920571, 5.472273, 38.257589], [4.870719, 5.509893, 46.503309], [3.213816, 2.669613, 30.264439], [3.123092, 2.673273, 38.412994], [3.012656, 2.693664, 46.598631], [-0.015552, -0.019254, 24.08259], [-0.110418, 0.0, 32.219822], [-0.200846, 0.00289, 40.382831], [2.775149, 2.795243, 24.062006], [2.688582, 2.799, 32.219822], [2.599788, 2.80248, 40.384526], [2.80202, 2.795387, 0.088133], [-0.063388, -0.00773, 28.148761], [-0.154585, 0.0, 36.296802], [-0.24089, 0.002351, 44.48006], [2.73861, 2.788061, 28.148502], [2.644415, 2.799, 36.296802], [2.549523, 2.804988, 44.485385], [2.814261, 5.366963, 26.110954], [2.725625, 5.384839, 34.246881], [2.63386, 5.390915, 42.423321], [-0.092455, 2.576002, 26.1107], [-0.191628, 2.585839, 34.269742], [5.31639, 2.590391, 42.44875], [2.746082, 0.232357, 22.177714], [2.654051, 0.209646, 30.193552], [2.563205, 0.213161, 38.346722], [2.479719, 0.215977, 46.535968], [-0.027588, 3.009013, 30.166864], [-0.117542, 3.012161, 38.323861], [-0.220773, 2.9917, 46.508141]]}}, "run_times": ["r²SCAN relaxation of a strained layer in the DFT code, 4 runs (20 atoms): 48 to 156 s each on 16 vCPUs (AMD EPYC).", "r²SCAN bands and permittivity of a strained layer in the DFT code, 2 runs (20 atoms): 68 to 70 s each on 16 vCPUs (AMD EPYC).", "r²SCAN, HSE06, dielectric-dependent hybrid and spin–orbit levels of a strained layer in the DFT code, 2 runs (20 atoms): 130 to 320 s each on 16 vCPUs (AMD EPYC, Intel Xeon).", "r²SCAN relaxation of the superlattice (120 atoms): 289 s on 16 vCPUs (AMD EPYC)."]}